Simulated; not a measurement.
{"formula": "AgNiCrF6", "space_group": "P-31c", "property": "magnetic ground state among collinear orders", "method": {"name": "r²SCAN+U (U = 2.4 eV on Ni and 1 eV on Cr)", "program": "dft", "known_error": "On oxides and halides with a U in our tests, it told rightly whether a magnet has a net moment or is an antiferromagnet in 158 of 184, missed measured ordered moments by 0.3 μB on average, and gave an order to 10 of 11 that really have none. Its competing phases and elements may have used one too. Put on one zero, their energies agreed within 0.13 meV per atom in nine of ten, but about one magnetic run in fifty ended in another state."}, "notes": ["The moments are spins alone, and a site's is that within a sphere whose radius is about 0.4 of its atom's shortest bond.", "In our tests on five chlorides and bromides, the gap in r²SCAN with a U was up to 1.5 eV too narrow. We have tested no fluoride, whose gap may be several eV too narrow."], "caution": "Some of these results are doubtful; see the notes after them.", "structure": {"cell": {"a": 5.212, "c": 10.395}, "sites": [["Ag", "2b", 0, 0, 0], ["Ni", "2c", "1/3", "2/3", 0.25], ["Cr", "2d", "2/3", "1/3", 0.25], ["F", "12i", 0.0134, 0.3723, 0.6485]], "relaxed_in": "r²SCAN+U (U = 2.4 eV on Ni and 1 eV on Cr)", "starting_structure": "a calculated one from the Alexandria database"}, "values": {"magnetic_order": "ferrimagnetic", "kind_of_order_is_decided_in_this_method": false, "net_moment_μB_per_formula_unit": 1.0, "magnetisation_T": 0.095, "site_moments_μB": {"Ni": -1.75, "Cr": 2.42}, "list_of_orders": [{"order": "the ground state's order (spins opposed in all of the Cr–Ni pairs at 3.01 Å and all at 5.20 Å)", "energy_meV_per_magnetic_atom": -0.7}, {"order": "spins opposed in all of the Cr–Ni pairs at 3.01 Å and half at 5.20 Å", "energy_meV_per_magnetic_atom": -0.6}, {"order": "spins opposed in all of the Cr–Ni pairs at 3.01 Å and none at 5.20 Å", "energy_meV_per_magnetic_atom": -0.6}, {"order": "spins opposed in 2/3 of the Cr–Ni pairs at 3.01 Å and all at 5.20 Å", "energy_meV_per_magnetic_atom": -0.5}, {"order": "parallel spins", "energy_meV_per_magnetic_atom": 0}]}, "ground_state": {"method": "r²SCAN+U", "program": "dft", "energy_above_hull_meV_per_atom": 27}, "notes_on_the_results": {"notes": ["By their coarse meshes of k-points, the list's energies can be several meV off.", "The lowest orders that were compared lie within 1 meV per magnetic atom of each other, so in this method the crystal would order only below about 10 K, if at all, unless other pairs of spins couple more strongly.", "The magnetic order is undecided, since the lowest states are too close to rank with confidence. One of them has opposed spins and no net moment, and the values are for another. Spins are opposed in all of the Cr–Ni pairs at 3.01 Å.", "This is the lowest state found from 15 collinear starts. The list's distances and energies, per Ni or Cr atom, are from rougher runs with fewer k-points, on the structure relaxed from parallel spins. With the full k-points, and relaxed only where that promised a gain, this state lies 0.6 meV per Ni or Cr atom below parallel spins. Relaxing this order promised next to no gain, so its structure is the one to which the parallel start relaxed. The gap depends on the order: in r²SCAN+U and on the same k-points, another state, with opposed spins and no net moment, has a gap that is 0.16 eV wider. The list leaves out further states, from −0.4 up."]}}